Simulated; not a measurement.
{"formula": "Th5Sc3", "space_group": "P4/mmm", "property": "optical response and colour of a metal", "method": {"name": "r²SCAN", "program": "dft", "known_error": "In our tests on 21 metals, its reflectance near 633 nm missed the measured one by 4 percentage points in the median, but by 19 to 28 in copper, TiN and AuAl₂, and in an earlier test by 38 in VN."}, "notes": ["The spectrum is that of independent particles, without local fields or spin–orbit coupling. The free electrons' damping isn't calculated, but taken as 0.1 eV. The transitions between bands are smeared by 0.1 eV, and their lifetimes, which would smooth peaks and dips, are left out.", "A reflectance is a flat surface's at normal incidence, and the colour is that of its mirror reflection in daylight. They and ε are means over polarisations. The film is free-standing and has that mean ε, and the sunlight is AM1.5G. The sphere is far smaller than the wavelength, and a value for a range is a mean over photon energy.", "The lowest plasmon is taken as the first energy at which ε₁ rises through zero with an ε₂ under 2, or under 5 if that zero is sharp. The strongest peak of energy loss can lie far higher. Over 8 eV ε₁ often grazes zero, so the plasmon can be many eV wide, and another zero could have counted. Its energy hasn't been tested against measurement."], "structure": {"cell": {"a": 3.492, "c": 19.445}, "sites": [["Th", "1a", 0, 0, 0], ["Th", "2g", 0, 0, 0.2442], ["Th", "2h", 0.5, 0.5, 0.3761], ["Sc", "1b", 0, 0, 0.5], ["Sc", "2h", 0.5, 0.5, 0.1202]], "relaxed_in": "r²SCAN", "starting_structure": "a calculated one from the Alexandria database"}, "values": {"unscreened_plasma_energy_of_free_electrons_eV": 3.54, "least_unscreened_plasma_energy_over_polarisations_eV": 2.86, "polarisation_of_plasmon_and_onset": "across c", "lowest_plasmon_eV": 12.4, "interband_onset_eV": null, "reflectance_percent": {"450 nm": 76, "550 nm": 73, "633 nm": 72, "650 nm": 72}, "permittivity_at_633_nm": {"ε1": -19, "ε2": 34}, "interband_ε2": {"0.5 eV": 130, "0.75 eV": 104, "1 eV": 69, "1.25 eV": 57, "1.5 eV": 47, "2 eV": 33, "3 eV": 10, "5 eV": 5.6}, "plasmonic_quality_−ε1/ε2_at_633_nm": 0.55, "colour_CIELAB": {"L*": 89, "a*": 0, "b*": -2, "C*": 2}, "sunlight_absorbed_by_an_opaque_piece_percent": 26, "daylight_through_a_10_nm_film_percent": 12, "width_of_hyperbolic_range_eV": 0.0, "absorption_of_a_small_sphere_in_water_um2_per_um3": {"400 to 700 nm": 9.3, "700 to 1350 nm": 2.6}, "mean_interband_ε2_from_800_to_2500_nm": 78}, "ground_state": {"method": "r²SCAN", "program": "dft", "energy_above_hull_meV_per_atom": 50, "magnetic_order": "none"}, "notes_on_the_results": {"notes": ["The free electrons' plasma energy is 3.54 eV (3.8 across c and 2.9 along c). The plasmon is given for light polarised across c, where the crystal conducts best. With the transitions between bands, the lowest plasmon lies at 12.40 eV, where that polarisation's ε₁ rises through zero and ε₂, with the free electrons' part, is 0.58.", "For light polarised across c, the ε₂ of the transitions between bands is already over 1 at 0.3 eV, the lowest energy that is looked at, so no onset is given. A clear window, in which it stays under 1 just above the plasmon, is looked for only where the plasmon lies under 5 eV.", "At 633 nm, depending on the polarisation, it reflects 70% across c and 76% along c, a contrast of 6 points.", "The absorption of a small sphere of it in water has no strong, clear peak between 0.5 and 5 eV, but rises to 92 μm² per μm³ by 5 eV. The sphere's plasmon needs ε₁ near −3.5 and a small ε₂.", "From 1.04 eV to 1.36 eV, ε₁ is negative for one polarisation and positive for another. But to count as hyperbolic it has to be larger in size than ε₂ in both, and no such range is 0.05 eV wide. Within that stretch it comes nearest at 1.16 eV, where ε is −27 + 59i across c and 12 + 54i along c."]}, "run_times": {"this_property": ["r²SCAN single point with independent-particle optics (8 atoms, 324 k-points, 162-point k-mesh for the optics, 189 bands, k·p interpolation between the k-points): 2.0 min on 4 vCPUs (Intel Xeon)."]}}